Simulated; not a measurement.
{"material": "amorphous Sb₂₄As₁₈Se₅₈", "family": "selector and phase-change alloys", "design": {"base": "Se", "second": "As", "second_percent": 18, "third": "Sb", "third_percent": 24, "fourth": null, "fourth_percent": 0}, "nominal_atomic_percent": {"As": 18.0, "Sb": 24.0, "Se": 58.0}, "method": "One cell of this glass, which learned potentials quenched from the melt and DFT then relaxed. One cell's values scatter about the glass's. The melts were cooled under a load, which was chosen to bring six trial glasses near their measured densities. So fast a quench leaves more disorder than a real glass has, and the composition may really crystallise or unmix. VASP then calculated the cells in r²SCAN+rVV10 at one k-point, without spin. A cell counts as relaxed if no force is over 0.15 eV/Å. A learned potential proposes how the ions follow a strain or a field, and directions in which it slides are pinned. That can leave one cell's modulus a fifth too high. The moduli are Voigt's averages, an upper bound. Neighbours are counted within 0.4 Å of the sum of their covalent radii but not across four-membered rings, and their means are over the atoms. The mean bond length averages each kind of bond's median. The formation energy is from the elements' crystals and molecules, whose runs had their own cutoff and k-meshes, with no correction. The electrons' responses are plain r²SCAN's. The spectrum is of independent electrons on a finer mesh, with the empty bands raised by HSE06's shift. Tauc's line is fitted where α is 100,000 to 400,000 per cm. The index is at 1550 nm, from that spectrum alone. The index leaves out the defects' absorption, below the Tauc gap or under 0.25 eV in r²SCAN. A nearly gapless cell's index can be a fifth from the others'.", "check_against_measurements": {"summary": "Against measurements on chalcogenide films and glasses, this method's mean error, and its root-mean-square error in a change, were: density 3% low and 4% (32 cases, and 1 with no value); Young's modulus 14% low and 20% (32 cases); index 7% high and 11% (18 cases); dielectric constant κ 4% high and 24% (8 cases, and 2 with no value); Tauc gap 22% low and 29% (27 cases). Over amorphous materials of all sorts, they were 1% high and 2% for 50 bond lengths, and 1% high and 13% for 53 coordination numbers. Between like materials the Tauc gap did no better than predicting no change. There were too few cases to judge dielectric constant κ. No formation energy or thermal conductivity was compared.", "properties": {"density": {"bar": "met", "least_change_taken_as_resolved": "10%"}, "Young's modulus": {"bar": "missed, with an error in a change of 20%, against a bar of 13% and 44% for predicting no change", "least_change_taken_as_resolved": "22%"}, "refractive index": {"bar": "missed, with an error in a change of 11%, against a bar of 3.5% and 22% for predicting no change", "least_change_taken_as_resolved": "13%"}, "mean bond length": {"bar": "missed, with an error in a change of 2.7% among films, against a bar of 2% and 22% for predicting no change", "least_change_taken_as_resolved": "4%"}, "mean coordination number": {"bar": "missed, with an error in a change of 13% (15% among films), against a bar of 10% and 69% for predicting no change", "least_change_taken_as_resolved": "17%"}}, "failed": {"Tauc gap, between like materials": "an error in a change of 29%, against a bar of 9% and 24% for predicting no change"}}, "atoms_in_the_cell": {"As": 18, "Sb": 24, "Se": 58}, "density_g_per_cm3": 4.912, "youngs_modulus_gpa": 16.634, "mean_coordination": 2.46, "mean_bond_length_angstrom": 2.556, "formation_energy_ev_per_atom": -0.12, "static_dielectric_constant": 15.7, "refractive_index": 3.1, "tauc_gap_ev": 1.427, "bulk_modulus_gpa": 15.437, "shear_modulus_gpa": 6.299, "electronic_dielectric_constant": 9.022, "hse06_gap_between_levels_at_gamma_ev": 1.614, "failures": [], "structure_from_the_learned_potential": {"cubic_cell_side_angstrom": 14.394, "positions_angstrom": {"As": [[13.337, 10.879, 4.404], [1.517, 5.668, 3.862], [7.124, 5.922, 2.58], [3.226, 6.479, 11.979], [8.596, 10.857, 8.102], [5.926, 4.047, 8.779], [4.659, 0.165, 3.652], [5.469, 1.587, 9.139], [10.527, 8.666, 10.063], [4.801, 8.414, 8.863], [4.779, 3.708, 12.199], [13.978, 1.39, 7.778], [8.572, 7.338, 11.051], [9.177, 0.668, 2.809], [8.09, 3.828, 11.099], [6.414, 5.999, 0.082], [12.426, 11.497, 7.898], [0.082, 7.269, 11.079]], "Sb": [[11.717, 6.264, 12.44], [5.412, 12.907, 0.22], [1.332, 8.795, 5.438], [9.809, 7.278, 5.019], [1.043, 9.348, 9.676], [11.557, 11.855, 2.64], [3.958, 10.843, 12.053], [3.213, 2.16, 6.26], [11.616, 12.163, 12.888], [12.084, 3.699, 9.749], [0.244, 10.904, 0.632], [10.467, 3.948, 1.62], [7.756, 12.955, 5.381], [8.423, 10.359, 1.012], [4.126, 8.297, 2.821], [5.669, 6.169, 6.14], [4.801, 12.499, 7.826], [12.73, 1.246, 3.2], [1.8, 2.471, 2.085], [9.069, 0.644, 11.755], [0.324, 4.688, 13.479], [1.443, 13.163, 9.746], [12.589, 5.221, 6.193], [1.215, 0.92, 12.864]], "Se": [[6.419, 11.485, 12.683], [9.466, 12.613, 14.37], [12.753, 6.027, 8.758], [1.011, 7.829, 2.951], [2.705, 0.617, 0.543], [5.655, 1.555, 11.57], [2.314, 11.66, 7.771], [6.893, 7.637, 7.99], [9.28, 6.676, 13.252], [9.573, 10.38, 3.391], [6.75, 8.191, 3.212], [12.498, 3.818, 3.31], [10.734, 0.32, 4.65], [5.646, 10.621, 9.491], [1.183, 6.305, 6.236], [4.236, 2.52, 3.161], [3.941, 5.752, 3.528], [3.584, 13.314, 11.2], [11.769, 2.323, 7.493], [8.255, 13.242, 7.974], [13.517, 12.628, 6.045], [11.558, 14.364, 11.468], [1.556, 7.965, 12.931], [10.581, 10.536, 6.682], [12.809, 6.155, 0.356], [5.154, 7.711, 11.182], [9.3, 5.417, 9.789], [9.517, 6.47, 2.387], [0.103, 2.624, 9.771], [2.95, 14.133, 5.275], [2.427, 3.104, 11.964], [13.548, 13.201, 0.003], [9.528, 10.856, 10.334], [12.315, 9.832, 1.178], [0.659, 2.72, 6.012], [11.893, 8.848, 12.012], [5.705, 11.383, 5.643], [13.755, 2.339, 14.107], [8.785, 2.094, 9.553], [4.65, 7.55, 0.178], [3.946, 5.11, 7.846], [3.058, 1.506, 8.802], [5.547, 3.68, 0.077], [6.629, 11.77, 2.212], [9.565, 2.95, 12.864], [12.343, 7.438, 4.77], [9.978, 5.011, 6.192], [8.54, 2.962, 3.057], [6.499, 0.85, 5.092], [11.019, 1.061, 1.202], [13.467, 9.303, 7.957], [0.851, 11.623, 3.096], [1.882, 6.062, 9.994], [3.893, 8.791, 5.627], [2.13, 4.808, 0.924], [0.228, 11.29, 11.165], [6.953, 3.844, 6.656], [3.353, 11.342, 0.256]]}}, "structure_relaxed_by_dft": {"cubic_cell_side_angstrom": 14.41, "positions_angstrom": {"As": [[13.372, 10.862, 4.351], [1.542, 5.685, 3.839], [7.121, 5.869, 2.453], [3.214, 6.415, 11.894], [8.741, 10.976, 8.069], [5.886, 4.113, 8.793], [4.575, 0.183, 3.65], [5.498, 1.612, 9.143], [10.57, 8.731, 10.024], [4.873, 8.432, 8.884], [4.718, 3.623, 12.245], [13.917, 1.379, 7.819], [8.551, 7.595, 11.143], [9.239, 0.635, 2.842], [8.008, 3.945, 11.228], [6.354, 5.86, 14.373], [12.568, 11.614, 7.829], [0.046, 7.2, 11.037]], "Sb": [[11.625, 6.336, 12.543], [5.347, 12.891, 0.29], [1.468, 8.867, 5.38], [9.808, 7.237, 4.998], [1.004, 9.275, 9.651], [11.563, 11.89, 2.612], [4.026, 10.784, 12.061], [3.174, 2.053, 6.267], [11.559, 12.216, 12.966], [12.061, 3.772, 9.777], [0.173, 10.781, 0.559], [10.586, 3.874, 1.656], [7.668, 13.089, 5.445], [8.382, 10.399, 1.044], [4.156, 8.31, 2.693], [5.729, 6.154, 6.055], [4.918, 12.478, 8.025], [12.782, 1.17, 3.256], [1.735, 2.448, 2.06], [9.04, 0.728, 11.859], [0.259, 4.7, 13.505], [1.459, 13.101, 9.69], [12.648, 5.258, 6.187], [1.135, 0.882, 12.881]], "Se": [[6.436, 11.576, 12.729], [9.417, 12.687, 0.035], [12.741, 6.094, 8.759], [1.098, 7.855, 2.895], [2.709, 0.635, 0.497], [5.67, 1.507, 11.574], [2.469, 11.585, 7.8], [6.912, 7.657, 7.936], [9.256, 7.071, 13.367], [9.578, 10.409, 3.407], [6.797, 8.158, 3.009], [12.607, 3.751, 3.383], [10.785, 0.251, 4.704], [5.847, 10.561, 9.606], [1.186, 6.39, 6.19], [4.176, 2.554, 3.163], [3.98, 5.771, 3.489], [3.553, 13.25, 11.206], [11.719, 2.364, 7.553], [8.251, 13.349, 8.044], [13.727, 12.646, 5.958], [11.536, 0.062, 11.622], [1.602, 7.978, 12.836], [10.691, 10.766, 6.573], [12.845, 6.207, 0.39], [5.251, 7.468, 11.08], [9.263, 5.581, 9.99], [9.545, 6.375, 2.367], [0.004, 2.598, 9.837], [2.776, 14.103, 5.125], [2.387, 3.034, 11.93], [13.557, 13.158, 0.047], [9.777, 11.021, 10.242], [12.246, 9.811, 1.173], [0.626, 2.691, 6.097], [11.999, 8.875, 11.938], [5.736, 11.384, 5.789], [13.723, 2.337, 14.16], [8.808, 2.248, 9.692], [4.652, 7.499, 0.144], [3.94, 5.082, 7.676], [3.09, 1.425, 8.822], [5.382, 3.604, 0.141], [6.584, 11.773, 2.289], [9.427, 3.033, 13.044], [12.336, 7.475, 4.789], [10.017, 5.039, 6.267], [8.638, 2.938, 3.119], [6.291, 0.912, 5.26], [11.062, 1.015, 1.237], [13.443, 9.355, 7.894], [0.916, 11.454, 2.992], [1.879, 6.041, 9.91], [4.014, 8.695, 5.637], [2.086, 4.8, 0.923], [0.176, 11.273, 11.097], [7.05, 3.841, 6.763], [3.345, 11.255, 0.232]]}}, "run_times": ["melt and quench on a learned NEP in LAMMPS, and an anneal on PET-MAD-S 1.6, 6 runs (100 atoms): 737 to 1,560 s each on 4 vCPUs (AMD EPYC, Intel Xeon).", "r²SCAN+rVV10 relaxation in VASP, 6 runs (100 atoms): 633 to 2,528 s each on 16 vCPUs (AMD EPYC, Intel Xeon).", "r²SCAN response to a field in VASP, 4 runs (100 atoms): 945 to 2,814 s each on 16 vCPUs (AMD EPYC, Intel Xeon).", "r²SCAN+rVV10 force constants in VASP, 4 runs (100 atoms): 408 to 772 s each on 16 vCPUs (AMD EPYC, Intel Xeon).", "r²SCAN+rVV10 elastic constants in VASP, 6 runs (100 atoms): 617 to 832 s each on 16 vCPUs (AMD EPYC, Intel Xeon).", "HSE06 levels in VASP, 4 runs (100 atoms): 166 to 289 s each on 16 vCPUs (AMD EPYC, Intel Xeon).", "r²SCAN optical spectrum in VASP, 4 runs (100 atoms): 345 to 488 s each on 16 vCPUs (AMD EPYC, Intel Xeon)."]}